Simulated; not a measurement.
{"formula": "Zr5Sb3", "space_group": "Pnma", "property": "surface energy and work function", "of": {"face": "(1 0 0)", "termination": "Zr, with Zr at 0.60 Å, 2 Sb at 0.95 Å, 2 Zr at 2.30 Å, Sb at 2.62 Å and 2 Zr at 2.88 Å beneath it as cut"}, "method": {"name": "r²SCAN on a slab", "program": "dft", "known_error": "In our r²SCAN tests, work functions were 0.2 eV too low on average and up to 0.7 (37 faces of 16 crystals), and five elements' mean surface energies within 21% of measurement; compounds' are untested."}, "notes": ["The surface stress is rough: in our test on one face of a metal, it went from 0.8 to 1.9 N/m with the mesh and the thickness.", "The cut isn't flat, but goes round some atoms.", "The cut breaks 20.8 Zr–Sb (2.89 to 3.15 Å) and 11.9 Zr–Zr (3.23 to 3.44 Å) bonds per nm², for the two new faces together.", "The slab is bare and stoichiometric. A learned potential (PET-OMat) chose its cut and starting positions, from which r²SCAN relaxed it. A reconstruction may have been missed, and no other thickness was tried.", "The values leave out spin–orbit coupling."], "values": {"surface_energy_J_per_m2": 1.48, "work_function_eV": 2.98, "tensile_surface_stress_averaged_over_directions_N_per_m": 0.2, "outer_atoms_move_out_from_slab_middle_A": {"Zr": -0.25}}, "structure": {"cell": {"a": 10.848, "b": 8.837, "c": 7.609}, "sites": [["Zr", "4c", 0.0037, 0.25, 0.0276], ["Zr", "4c", 0.2342, 0.25, 0.3187], ["Zr", "4c", 0.2892, 0.25, 0.8297], ["Zr", "8d", 0.0539, 0.0558, 0.6996], ["Sb", "4c", 0.4761, 0.25, 0.0893], ["Sb", "8d", 0.1779, 0.5084, 0.0664]], "relaxed_in": "r²SCAN", "starting_structure": "a calculated one from the Materials Project", "slab": {"atoms": 32, "thickness_A": 10.8, "surface_cell": {"a": 7.61, "b": 8.84, "gamma": 90.0}}}, "ground_state": {"method": "r²SCAN", "program": "dft", "energy_above_hull_meV_per_atom": 12, "magnetic_order": "none"}, "notes_on_the_results": {"notes": ["Another cut of this face gives 1.3 J/m², as the mean of its two sides."]}, "run_times": {"this_property": ["The learned potential PET-OMat, first guess at the structure, which DFT may not use (32 atoms): 6 s on 4 vCPUs (AMD EPYC).", "The learned potential PET-OMat, screening and relaxations of candidate slabs, 4 runs: from 64 s (at most 112 atoms, 1 face) to 4.2 min (at most 112 atoms, 12 faces) on 16 vCPUs (AMD EPYC), summing to 8.9 min.", "r²SCAN relaxation in a fixed cell, 5 runs (cell with vacuum): from 55 s (32 atoms, 25 k-points, 7 steps) to 4.5 min (64 atoms, 20 k-points, 6 steps) on 16 vCPUs (AMD EPYC), summing to 12 min.", "r²SCAN single point, 8 runs: from 51 s (32 atoms, 315 k-points) to 2.7 min (64 atoms, 35 k-points, cell with vacuum) on 16 vCPUs (AMD EPYC), summing to 11 min.", "Together these used 8.5 vCPU-hours.", "These runs were for 5 cuts of its faces together."]}}